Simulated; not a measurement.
{"formula": "HoH2", "space_group": "Fm-3m", "property": "surface energy and work function", "of": {"face": "(1 1 1)", "termination": "H, with Ho at 0.74 Å beneath it as cut"}, "method": {"name": "r²SCAN on a slab", "program": "our DFT code", "known_error": "In our r²SCAN tests, work functions were 0.2 eV too low on average and up to 0.7 (37 faces of 16 crystals), and five elements' mean surface energies within 21% of measurement; compounds' are untested."}, "notes": ["The surface stress is rough: in our test on one face of a metal, it went from 0.8 to 1.9 N/m with the mesh and the thickness.", "The cut breaks 26.2 Ho–Ho (3.63 Å) and 17.5 Ho–H (2.23 Å) bonds per nm², for the two new faces together.", "The slab is bare and stoichiometric. A learned potential (PET-OMat) chose its cut and starting positions, from which r²SCAN relaxed it. A reconstruction may have been missed, and no other thickness was tried.", "The remaining notes are on the crystal's structure and ground state.", "Ho is calculated as trivalent, with its 4f electrons held in the core, so their moment and levels are left out. Its PAW file is pslibrary's, regenerated with an added f projector that was set by agreement with VASP."], "values": {"surface_energy_J_per_m2": 0.88, "work_function_eV": 2.87, "tensile_surface_stress_averaged_over_directions_N_per_m": 1.2, "outer_atoms_move_out_from_slab_middle_A": {"H": 0.1}}, "structure": {"cell": {"a": 5.139}, "sites": [["Ho", "4a", 0, 0, 0], ["H", "8c", 0.25, 0.25, 0.25]], "relaxed_in": "r²SCAN", "starting_structure": "a measured one from the Crystallography Open Database", "slab": {"atoms": 15, "thickness_A": 14.8, "surface_cell": {"a": 3.63, "b": 3.63, "gamma": 120.0}}}, "ground_state": {"method": "r²SCAN", "program": "our DFT code", "energy_above_hull_meV_per_atom": 0, "magnetic_order_without_4f_moments": "none"}, "run_times": {"this_property": ["The learned potential PET-OMat, first guess at the structure, which DFT may not use (3 atoms): 7 s on 4 vCPUs (AMD EPYC).", "The learned potential PET-OMat, screening and relaxations of candidate slabs, 3 runs (at most 112 atoms): from 31 s (1 face) to 3.1 min (7 faces) on 16 vCPUs (AMD EPYC), summing to 4.2 min.", "Our DFT code, r²SCAN relaxation in a fixed cell, 5 runs (cell with vacuum): from 10 s (15 atoms, 100 k-points, 5 steps) to 46 s (54 atoms, 40 k-points, 5 steps) on 16 vCPUs (AMD EPYC), summing to 1.9 min.", "Our DFT code, r²SCAN single point, 7 runs: from 18 s (15 atoms, 225 k-points, cell with vacuum) to 55 s (6 atoms, 3,240 k-points) on 4 vCPUs (AMD EPYC), summing to 3.7 min.", "Our DFT code, r²SCAN single point, 3 runs (cell with vacuum): from 18 s (27 atoms, 165 k-points) to 65 s (54 atoms, 90 k-points) on 16 vCPUs (AMD EPYC), summing to 1.7 min.", "Together these used 2.3 vCPU-hours.", "These runs were for 5 cuts of its faces together."]}}